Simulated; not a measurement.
{"formula": "AuNbF10", "space_group": "P-1", "property": "electric field gradients and quadrupole couplings", "method": {"name": "r²SCAN+rVV10", "program": "dft", "known_error": "These runs use's own PAW data, which differ from the ground state's."}, "notes": ["The gradients are for atoms at rest. Vzz is the tensor's principal value of largest size. A coupling is the size of eQVzz/h, for the isotope's tabulated quadrupole moment Q (Stone, IAEA, INDC(NDS)-0833, 2021). A site's number counts its element's sites in the structure's order.", "Spin–orbit coupling is left out, which can move the gradients at and beside Au. In our tests it moved some heavy elements' by next to nothing, and Bi's in Bi₂Se₃ by over half.", "The remaining notes are on the crystal's structure and ground state.", "In our tests on compounds of Rh, Ir, Pd, Pt or Au with oxygen or a halogen, the gap in r²SCAN+rVV10 was typically 30 to 50% narrower than HSE06's, which may itself be too wide."], "structure": {"cell": {"a": 5.687, "b": 6.938, "c": 9.418, "alpha": 85.34, "beta": 71.9, "gamma": 77.2}, "sites": [["Au", "2i", 0.0396, 0.2302, 0.3012], ["Nb", "2i", 0.3243, 0.1416, 0.7724], ["F", "2i", -0.0035, 0.2581, 0.859], ["F", "2i", 0.0906, 0.6858, 0.4976], ["F", "2i", 0.1696, 0.136, 0.1007], ["F", "2i", 0.1755, 0.9662, 0.6502], ["F", "2i", 0.218, 0.5814, 0.7481], ["F", "2i", 0.2504, 0.4133, 0.2585], ["F", "2i", 0.3007, 0.0291, 0.3534], ["F", "2i", 0.343, 0.9037, 0.8737], ["F", "2i", 0.3901, 0.2429, 0.5808], ["F", "2i", 0.5001, 0.7285, 0.1502]], "relaxed_in": "r²SCAN+rVV10", "starting_structure": "a guess, made by putting other elements into another crystal's structure, and relaxing or resizing it with learned potentials"}, "values": {"sites": {"Au": {"Vzz_1e21_V_per_m2": -15.3, "asymmetry": 0.26, "Vzz_axis": "towards a neighbouring F", "isotope": "197Au", "quadrupole_coupling_size_MHz": 203, "highest_NQR_line_MHz": 103}, "Nb": {"Vzz_1e21_V_per_m2": -11.7, "asymmetry": 0.65, "isotope": "93Nb", "quadrupole_coupling_size_MHz": 90.2, "highest_NQR_line_MHz": 14.5}, "F1": {"Vzz_1e21_V_per_m2": 4.21, "asymmetry": 0.39}, "F2": {"Vzz_1e21_V_per_m2": 32.8, "asymmetry": 0.01}, "F3": {"Vzz_1e21_V_per_m2": 29.0, "asymmetry": 0.03}, "F4": {"Vzz_1e21_V_per_m2": 22.0, "asymmetry": 0.14}, "F5": {"Vzz_1e21_V_per_m2": 34.1, "asymmetry": 0.04}, "F6": {"Vzz_1e21_V_per_m2": 36.8, "asymmetry": 0.01}, "F7": {"Vzz_1e21_V_per_m2": 22.8, "asymmetry": 0.15}, "F8": {"Vzz_1e21_V_per_m2": 6.4, "asymmetry": 0.4}, "F9": {"Vzz_1e21_V_per_m2": 6.48, "asymmetry": 0.31}, "F10": {"Vzz_1e21_V_per_m2": 3.99, "asymmetry": 0.38}}}, "ground_state": {"method": "r²SCAN+rVV10", "program": "dft", "energy_above_hull_meV_per_atom": 0, "magnetic_order": "none"}, "notes_on_the_results": {"notes": ["By Löwdin's projections in the DFT code, Au's d orbitals hold 8.23 electrons, and dxy + dx²−y² − (dxz + dyz)/2 − dz² is −0.03, with z along the axis of Vzz. These counts move charge from anions to cations, so they compare only between sites with like neighbours, and to about 0.03 electron. A positive imbalance makes Vzz more positive, but uneven p orbitals, which aren't counted, often outweigh it.", "The gradient at Au is less sure than the known error says. Those of linear gold(I) were 11 to 38% too small, and those of square-planar gold(III) up to 1.9 mm/s off, most of all where the measured one is near zero."]}, "run_times": {"this_property": ["r²SCAN+rVV10 single point with electric field gradients (24 atoms, 140 k-points): 83 s on 4 vCPUs (Intel Xeon).", "r²SCAN+rVV10 single point (24 atoms, 140 k-points): 46 s on 16 vCPUs (Intel Xeon).", "Together these used 18 vCPU-minutes."]}}